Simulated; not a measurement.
{"material": "amorphous Al₃O₃N", "defect": "interstitial Cl", "method": "These results are calculated by density functional theory, in the hybrid HSE06 unless a key names another functional. The film is modelled by 6 periodic cells, with no surface, which were chosen from 12 for a low energy and a wide gap. First the learned potential PET-MAD-S 1.6 quenched them from the melt at about 60 K/ps, with springs to keep hot anions from pairing. r²SCAN then aged each by keeping whichever of over 100 local disturbances lowered it, and r²SCAN+rVV10 relaxed it to zero stress. Plain r²SCAN then relaxed its atoms once more. Each site is a random hollow of a cell. The film only relaxes about the defect, and isn't melted or annealed with it, so an impurity that was there during growth may be bonded otherwise. The search can move the defect by a bond or more, and to another place at each charge. Our plane-wave PAW DFT code relaxed each charge at fixed volume and spin, first in r²SCAN (500 eV) from distorted starts and from the neighbouring charges' structures, and then in HSE06 (450 eV) from the best of those, at the k-point (¼, ¼, ¼), with Γ too for the band edges. Spin–orbit coupling and zero-point motion are left out. Charged cells have Kumagai and Oba's correction, and vertical levels that of Gake et al., both in our own code, with the film's dielectric constants from perturbation theory in r²SCAN, at Γ in one to three of its cells.", "known_error": "In our tests, mostly on vacancies, H and main-group guests in oxides and nitrides, a site's thermodynamic level in HSE06 moved by 0.05 eV in VASP at the same structures (root mean square), by 0.2 in a cell four times as large, and by 0.2 with 60% more starts, which moved a mean of six sites by 0.1. Most hardly moved, and a few by 1 eV or more. Those starts moved HSE06's vertical levels by 0.4 eV, and formation energies in both HSE06 and r²SCAN by 0.2, apart from two sites in Si₃N₄. Where we compared them, HSE06's gaps of such cells lay from about 1.5 eV under measured ones (SiO₂ and AlN) to about 1 over (Nb₂O₅), so whether a level near an edge is in a real film's gap isn't settled.", "check_against_measurements": "We found no measured level of an identified defect in an amorphous nitride. In HSE06, eleven vertical levels in amorphous oxides were 0.9 eV from measured absorption, photoemission and detrapping energies (root mean square), which misses our bar of 0.6, though an absorption also has the attraction that these leave out. The error in a change was 1.2 eV, against 2.1 for predicting none. HSE06's thermodynamic levels in two silicate glasses failed against redox potentials in melts: under 80% of pairs were in order, and changes were worse than predicting none. A melt compensates each charge and these cells don't, and the errors follow the defect's charge, by about 1 eV for each unit.", "definitions": "A level is the Fermi level at which two relaxed charges are equal in energy, whatever barrier lies between them. A vertical level keeps the atoms of its first charge, and has no attraction between electron and hole. Each method's edges are its own highest filled and lowest empty levels of the same cell with nothing added. They can be tail states, and they and the film's own traps can lie on the miscoordinated atoms that a fast quench leaves. U is the level at which a charge gains an electron less that at which it loses one. It is given only at sites where every carrier is on or beside the defect, so its mean needn't be the difference of the mean levels. A carrier counts as spread if under about half of it lies in a sphere of 15 atoms' volume. So small a cell can't hold a shallow, hydrogen-like state. A state with no unpaired electron is spin-restricted. Each method has its own state of each charge, which is the lowest that it found, except that one with a spread carrier has to be 0.7 eV lower to count, and one with a carrier trapped elsewhere 0.5 eV. Charges that weren't tried can be lower, as the film itself can trap further carriers. A bond is any contact within 0.45 Å of the covalent radii's sum that no third atom bridges at over 80°. Formation energies have the Fermi level at the method's own valence edge, and exchange atoms with Cl₂ molecules. They leave out what the glass itself gained, where undoing the defect shows a gain. An atom's spin or share is that in its Voronoi cell.", "charges_tried": ["+1", "0", "−1"], "site": "3 of 6", "place_angstrom": [3.27, 6.75, 4.09], "the_host_cells_atoms_by_number_of_bonds_in_r2scan": {"Al": {"4": 30, "5": 18}, "N": {"4": 16}, "O": {"2": 2, "3": 42, "4": 4}}, "structure_before_relaxing_made_from_the_r2scan_host": {"lattice_angstrom": [[10.847, -0.147, 0.051], [-0.147, 10.408, 0.004], [0.052, 0.003, 10.588]], "positions_angstrom": {"Al1": [5.86, 2.33, 2.82], "Al2": [1.14, 2.17, 2.41], "Al3": [4.69, 9.88, 2.21], "Al4": [3.04, 9.25, 5.79], "Al5": [9.18, 1.27, 5.56], "Al6": [9.52, 7.9, 7.76], "Al7": [4.68, 2.75, 0.03], "Al8": [5.92, 0.43, 5.23], "Al9": [10.06, 4.05, 5.0], "Al10": [2.42, 0.37, 0.4], "Al11": [1.99, 4.56, 0.81], "Al12": [1.47, 9.47, 2.86], "Al13": [9.42, 0.14, 8.49], "Al14": [7.47, 4.76, 3.58], "Al15": [8.58, 6.96, 5.3], "Al16": [4.9, 5.18, 2.05], "Al17": [6.89, 4.05, 8.96], "Al18": [5.64, 7.98, 4.81], "Al19": [2.44, 7.37, 8.73], "Al20": [6.34, 5.87, 6.72], "Al21": [0.89, 0.47, 5.05], "Al22": [10.2, 4.46, 2.13], "Al23": [5.68, 1.52, 8.08], "Al24": [4.37, 9.82, 9.83], "Al25": [8.96, 5.16, 7.71], "Al26": [10.89, 2.48, 7.29], "Al27": [6.15, 7.39, 1.9], "Al28": [7.28, 9.1, 10.59], "Al29": [8.81, 2.18, 2.23], "Al30": [2.03, 5.33, 3.52], "Al31": [9.88, 5.41, 10.22], "Al32": [7.65, 1.55, 0.05], "Al33": [7.11, 3.13, 5.82], "Al34": [10.86, 2.39, 10.4], "Al35": [1.05, 7.64, 5.66], "Al36": [4.49, 4.1, 4.77], "Al37": [3.51, 6.43, 6.39], "Al38": [8.67, 9.84, 3.88], "Al39": [9.2, 7.65, 2.17], "Al40": [1.35, 4.98, 6.85], "Al41": [6.47, 8.73, 7.71], "Al42": [3.14, 1.87, 6.47], "Al43": [3.14, 7.53, 0.86], "Al44": [1.42, 9.88, 8.01], "Al45": [0.61, 7.22, 1.1], "Al46": [10.03, 10.27, 1.04], "Al47": [3.24, 3.97, 8.44], "Al48": [5.34, 6.79, 9.55], "N49": [9.84, 6.17, 1.33], "N50": [2.04, 6.25, 1.81], "N51": [10.41, 4.31, 6.87], "N52": [2.11, 8.34, 7.2], "N53": [4.8, 6.65, 0.9], "N54": [2.94, 9.36, 1.62], "N55": [2.71, 5.7, 8.02], "N56": [0.28, 4.31, 0.18], "N57": [7.26, 4.31, 7.17], "N58": [1.93, 5.99, 5.39], "N59": [0.84, 1.2, 0.79], "N60": [6.37, 2.37, 9.6], "N61": [6.18, 3.52, 4.22], "N62": [-0.07, 8.85, 1.8], "N63": [8.71, -0.05, 10.26], "N64": [1.57, 9.09, 4.64], "O65": [4.05, 1.11, 0.27], "O66": [1.88, 3.29, 7.37], "O67": [5.08, 3.45, 1.61], "O68": [7.68, 0.53, 4.61], "O69": [6.18, 9.21, 5.92], "O70": [4.01, 10.74, 5.91], "O71": [8.46, 3.96, 2.39], "O72": [9.21, 0.36, 2.44], "O73": [1.53, 0.82, 3.41], "O74": [4.01, 7.81, 5.34], "O75": [1.78, 0.65, 6.67], "O76": [6.71, 6.66, 5.12], "O77": [5.5, 5.04, 9.3], "O78": [10.02, 6.49, 8.78], "O79": [7.69, 8.11, 1.38], "O80": [3.37, 2.87, 5.1], "O81": [7.11, 1.71, 1.76], "O82": [9.13, 1.43, 7.29], "O83": [5.59, 9.62, 0.63], "O84": [3.95, 8.03, 9.59], "O85": [6.5, 5.83, 2.6], "O86": [10.93, 1.62, 8.85], "O87": [5.53, 8.53, 3.12], "O88": [6.33, 1.68, 6.46], "O89": [3.89, 5.17, 3.5], "O90": [9.89, 10.2, 5.06], "O91": [8.23, 9.2, 7.74], "O92": [0.24, 4.96, 3.65], "O93": [4.14, 2.42, 7.94], "O94": [1.62, 7.53, 10.26], "O95": [5.42, 7.16, 7.59], "O96": [10.42, 2.67, 2.74], "O97": [10.18, 7.5, 6.08], "O98": [-0.25, 9.47, 8.3], "O99": [6.72, 7.94, 9.44], "O100": [3.24, 3.76, 10.23], "O101": [8.67, 2.87, 5.01], "O102": [8.14, 6.7, 7.09], "O103": [2.55, 10.19, 9.34], "O104": [8.51, 4.61, 9.43], "O105": [8.79, 5.36, 4.62], "O106": [0.13, 2.18, 5.47], "O107": [5.47, 10.18, 8.47], "O108": [4.74, 5.15, 6.16], "O109": [8.63, 8.07, 3.82], "O110": [5.2, 0.76, 3.4], "O111": [9.16, 2.33, 0.44], "O112": [2.15, 3.59, 2.28], "Cl113": [3.27, 6.75, 4.09]}}, "gap_in_hse06_ev": 4.9, "gap_in_r2scan_ev": 3.96, "levels": [{"charges": "+1/0", "above_valence_edge_in_hse06_ev": 2.18, "below_conduction_edge_in_hse06_ev": 2.72, "above_valence_edge_in_r2scan_ev": 1.65}, {"charges": "0/−1", "above_valence_edge_in_hse06_ev": 1.63, "below_conduction_edge_in_hse06_ev": 3.27, "above_valence_edge_in_r2scan_ev": 1.02}, {"charges": "+1/−1", "above_valence_edge_in_hse06_ev": 1.91, "below_conduction_edge_in_hse06_ev": 2.99, "above_valence_edge_in_r2scan_ev": 1.33}], "vertical_levels": [{"from_charge": "+1", "to_charge": "0", "above_valence_edge_in_hse06_ev": 5.25, "below_conduction_edge_in_hse06_ev": -0.35, "notes_on_hse06": ["Here it lies within the conduction band."]}, {"from_charge": "0", "to_charge": "−1", "above_valence_edge_in_hse06_ev": 3.5, "below_conduction_edge_in_hse06_ev": 1.4}], "u_by_charge_in_hse06_ev": {"0": -0.55}, "states_in_hse06": [{"charge": "+1", "unpaired_electrons": 0, "carriers": "on or beside the defect", "lowest_of_the_charges_tried_at_fermi_levels": "below 1.91 eV", "formation_energy_in_hse06_ev": -0.21, "formation_energy_in_r2scan_ev": -0.03, "correction_included_in_hse06_ev": 0.38, "bonds_of_the_added_Cl": "N at 1.73, Al at 2.42 Å", "new_bonds_between_anions": ["N50–Cl113 at 1.73 Å"], "other_minima": [{"uncorrected_energy_over_this_in_hse06_ev": -0.3, "unpaired_electrons": 0, "carriers": "some trapped elsewhere in the film"}, {"uncorrected_energy_over_this_in_hse06_ev": 0.85, "unpaired_electrons": 2, "carriers": "some trapped elsewhere in the film"}], "unpaired_electrons_tried_in_either_method": [0, 2], "starts": {"HSE06": 3, "r²SCAN": 22}, "largest_force_ev_per_angstrom": 0.019, "relaxed_positions_of_atoms_that_moved_over_0.15_angstrom": {"Al9": [10.03, 4.06, 5.17], "Al30": [2.12, 4.61, 4.06], "Al40": [1.36, 4.94, 7.08], "Al42": [2.97, 2.08, 6.49], "Al43": [3.25, 7.66, 0.7], "Al45": [0.54, 7.35, 0.84], "Al47": [3.74, 4.25, 8.58], "N50": [2.07, 6.31, 1.32], "N58": [1.91, 5.9, 5.58], "O70": [3.97, 10.89, 5.85], "O77": [5.37, 5.02, 9.16], "O80": [3.1, 3.19, 5.04], "O92": [0.3, 4.7, 3.82], "O93": [4.19, 2.62, 7.81], "O94": [1.54, 7.84, 10.08], "O104": [8.39, 4.66, 9.52], "Cl113": [2.0, 6.78, 2.99]}}, {"charge": "0", "unpaired_electrons": 1, "carriers": "on or beside the defect", "formation_energy_in_hse06_ev": 1.97, "formation_energy_in_r2scan_ev": 1.62, "bonds_of_the_added_Cl": "Al at 2.44, Al at 2.49, Al at 2.57, Al at 2.65 Å", "atoms_with_most_spin": [{"atom": "N50", "spin": 0.64, "from_the_added_atom_angstrom": 2.5, "bonds": "Al at 1.85, Al at 1.87, Al at 1.91 Å"}, {"atom": "Cl113", "spin": 0.2}], "unpaired_electrons_tried_in_either_method": [1], "starts": {"HSE06": 2, "r²SCAN": 16}, "largest_force_ev_per_angstrom": 0.041, "relaxed_positions_of_atoms_that_moved_over_0.15_angstrom": {"Al4": [2.99, 9.4, 5.85], "Al9": [10.03, 4.12, 5.14], "Al11": [1.99, 4.47, 0.54], "Al19": [2.36, 7.37, 8.87], "Al27": [6.29, 7.37, 1.98], "Al30": [2.12, 4.76, 3.99], "Al37": [3.47, 6.59, 6.52], "Al40": [1.37, 4.91, 7.05], "Al42": [2.98, 2.04, 6.47], "Al43": [3.41, 7.59, 0.91], "Al44": [1.44, 9.73, 8.15], "Al45": [0.61, 7.48, 0.67], "Al47": [3.76, 4.24, 8.54], "N49": [10.03, 6.17, 1.33], "N50": [2.12, 6.34, 0.47], "N53": [4.97, 6.62, 0.93], "N55": [2.71, 5.7, 8.19], "N58": [1.93, 5.9, 5.58], "O65": [4.1, 1.05, 0.47], "O70": [4.0, 10.91, 5.85], "O77": [5.37, 5.02, 9.16], "O80": [3.11, 3.18, 5.03], "O92": [0.31, 4.75, 3.79], "O93": [4.21, 2.62, 7.76], "O94": [1.19, 8.31, 9.78], "O98": [-0.29, 9.51, 8.06], "O100": [3.35, 3.63, 10.19], "O103": [2.72, 10.37, 9.27], "Cl113": [2.0, 6.91, 2.85]}}, {"charge": "−1", "unpaired_electrons": 0, "lowest_of_the_charges_tried_at_fermi_levels": "above 1.91 eV", "formation_energy_in_hse06_ev": 3.6, "formation_energy_in_r2scan_ev": 2.64, "correction_included_in_hse06_ev": -0.03, "bonds_of_the_added_Cl": "Al at 2.27, Al at 2.40, Al at 2.52 Å", "unpaired_electrons_tried_in_either_method": [0], "starts": {"HSE06": 1, "r²SCAN": 11}, "largest_force_ev_per_angstrom": 0.028, "relaxed_positions_of_atoms_that_moved_over_0.15_angstrom": {"Al3": [4.63, 10.08, 2.09], "Al4": [2.96, 9.37, 5.92], "Al7": [4.68, 2.66, 0.21], "Al9": [10.02, 4.15, 5.13], "Al11": [1.96, 4.59, 0.49], "Al19": [2.27, 7.18, 9.0], "Al24": [4.45, 9.66, 9.71], "Al30": [2.06, 4.93, 3.87], "Al37": [3.44, 6.56, 6.55], "Al40": [1.41, 4.84, 7.0], "Al42": [3.01, 1.96, 6.52], "Al43": [3.32, 7.53, 0.9], "Al44": [1.46, 9.62, 8.27], "Al45": [0.61, 7.53, 0.62], "Al47": [3.77, 4.19, 8.56], "N49": [10.01, 6.2, 1.3], "N50": [2.04, 6.41, 0.19], "N52": [2.2, 8.18, 7.28], "N58": [1.91, 5.88, 5.55], "O65": [4.04, 1.17, 0.87], "O66": [1.78, 3.12, 7.34], "O75": [1.89, 0.47, 6.73], "O77": [5.38, 4.99, 9.18], "O80": [3.22, 3.02, 5.09], "O86": [10.8, 1.52, 8.84], "O92": [0.25, 4.81, 3.76], "O93": [4.21, 2.57, 7.82], "O94": [1.2, 8.5, 9.77], "O98": [-0.29, 9.52, 8.01], "O100": [3.33, 3.64, 10.22], "O103": [2.86, 10.42, 9.33], "O106": [0.14, 2.05, 5.54], "O112": [2.04, 3.79, 2.18], "Cl113": [2.09, 6.98, 2.89]}}]}